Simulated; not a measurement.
{"formula": "YSc3Se6", "space_group": "P2_1/m", "property": "effective masses", "method": {"name": "r²SCAN without spin–orbit coupling or phonons, as the bare bands' conductivity masses, averaged over each edge's carriers at 300 K", "program": "The DFT code and BoltzTraP2 26.3.1", "known_error": "In our tests against HSE06 with spin–orbit coupling, r²SCAN's mean masses were 8% off for the electrons of 12 semiconductors and 13% off for the holes of nine, which were mostly too light."}, "notes": ["A carrier's mass is the harmonic mean over directions.", "The distance to the next band is the least at one k-point, among the states within 0.1 eV of the edge."], "structure": {"cell": {"a": 11.561, "b": 3.909, "c": 11.381, "beta": 112.37}, "sites": [["Y", "2e", 0.0491, 0.25, 0.2056], ["Sc", "2e", 0.1662, 0.25, 0.5957], ["Sc", "2e", 0.437, 0.25, 0.338], ["Sc", "2e", 0.7058, 0.25, 0.9802], ["Se", "2e", 0.1064, 0.25, 0.9684], ["Se", "2e", 0.3923, 0.25, 0.5616], ["Se", "2e", 0.4534, 0.25, 0.113], ["Se", "2e", 0.7418, 0.25, 0.757], ["Se", "2e", 0.7911, 0.25, 0.2385], ["Se", "2e", 0.9264, 0.25, 0.5878]], "relaxed_in": "r²SCAN", "starting_structure": "a calculated one from the Alexandria database"}, "values": {"electron_mass_mₑ": 0.83, "electron_masses_by_direction_mₑ": {"along b": 0.48, "at 17° from the normal to the bc plane": 0.95, "at 17° from c": 2.1}, "electron_density_of_states_mass_mₑ": 0.99, "effective_density_of_conduction_states_at_300_K_per_cm3": 2.5e+19, "conduction_bottom_at": "Γ", "distance_to_the_next_conduction_band_eV": 0.33, "hole_mass_mₑ": 0.77, "hole_masses_by_direction_mₑ": {"at 18° from a": 0.35, "along b": 1.9, "at 18° from the normal to the ab plane": 2.1}, "hole_density_of_states_mass_mₑ": 1.4, "effective_density_of_valence_states_at_300_K_per_cm3": 4e+19, "valence_top_at": "Γ", "distance_to_the_next_valence_band_eV": 0.33}, "ground_state": {"method": "r²SCAN", "program": "dft", "energy_above_hull_meV_per_atom": 38, "magnetic_order": "none"}, "notes_on_the_results": {"notes": ["The remaining notes are on the crystal's structure and ground state.", "At its size, the gap in r²SCAN is typically 20 to 40% too narrow, by our tests, and can be under half the real one."]}, "run_times": {"this_property": ["r²SCAN single point with band energies, 6 runs (20 atoms, 48 k-points): from 16 s (bands at 39 k-points) to 56 s (bands at 262 k-points) on 16 vCPUs (AMD EPYC), summing to 4.0 min.", "r²SCAN single point with band energies (20 atoms, 48 k-points, bands at 1 k-point): 20 s on 4 vCPUs (AMD EPYC).", "BoltzTraP2, band interpolation and Boltzmann transport (20 atoms, 5 bands, 637 irreducible k-points): 22 s on 4 vCPUs (AMD EPYC).", "Together these used 66 vCPU-minutes."]}}